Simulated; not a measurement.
{"material": "Hf0.5Zr0.5O2 with Y on 6.25% of the cation sites and Cl on 3.12% of the anion sites, stress-free", "series": ["Hf0.5Zr0.5O2 with 2 Y on cation sites and 2 X on anion sites, in a cell of 32 formula units, stress-free: the element X changes", "Hf0.5Zr0.5O2 with 2 X on cation sites and 2 Cl on anion sites, in a cell of 32 formula units, stress-free: the element X changes", "Hf0.5Zr0.5O2 with n Y on cation sites and n Cl on anion sites, in a cell of 32 formula units, stress-free: the number n changes", "Fluorite oxides with 2 Y on cation sites and 2 Cl on anion sites, in a cell of 32 formula units, stress-free: the host changes"], "method": "Plane-wave PAW DFT in our DFT code, with static nuclei, in a neutral periodic cell of 32 formula units, Hf15Zr15Y2O62Cl2. Structures were searched with the learned potential PET-MAD, which also proposed the steps, and relaxed on r²SCAN+rVV10's forces at the k-point (¼, ¼, ¼). Values in r²SCAN, PBEsol and LDA are each relaxed again in that functional, on its own lattice, and HSE06's are single points on the r²SCAN+rVV10 structures. Energies, gaps and charges are taken on four k-points that include Γ, after a search for lower electronic states, which also tries spin in the main method, and in the others if the gap is narrow. A gap is between the last filled and the first empty level there, a defect's included. The smooth cutoff is centred at 570 eV, or 510 eV in HSE06. The cell's edges are free and its angles held, but for the monoclinic phase's own. The polar phase's long axis is a, its polar and spacer layers alternate along b, and its polar axis is c. Space groups are those of the pure oxides. Each phase was tested for a plateau by relaxing its atoms further, towards 0.001 eV/Å, and then its cell if they moved, and any fall of over 0.5 meV per formula unit was kept. The cations are in one fixed quasi-random arrangement. Coordinations are Hoppe's effective ones, with their weighted bond lengths. PET-MAD tried each compensating vacancy or guest anion on each site in turn, separately in each stress-free phase. The search for the tetragonal phase leans against forms in which Hf and Zr lose their eighth bond, and of two searches for a sevenfold phase, one that keeps it whole is preferred to one that half collapses. Two cells' levels are lined up by the mean electrostatic potential at their O atoms. There is no vibrational, surface or interface energy.", "known_errors": ["The checks against measurements give mean differences, for r²SCAN+rVV10 unless another method is named. Our marks were set beforehand. A value's is in brackets, and changes between compositions or stresses have to be within 50% of their size, with 80% going the right way.", "The polar phase's lattice constants, against measured ones of HfO2 with Ce, Y or Zr and of ZrO2: 0.6% off on 16 values (mark 1%). This met our marks.", "The HSE06 gap, against a film of Hf0.5Zr0.5O2: 6% too high on 1 value (mark 10%). This met our marks.", "The tetragonal phase's energy over the monoclinic's at 0 K, against the heats of that change in hot HfO2 and ZrO2: 28% too high on 2 values (mark 30%); the change is 98% off. This missed our marks.", "Whether the dopants with which one lab found a high remanent polarisation (Y, La, Sr, Ba, Nd, Sm and Er) favour polar over monoclinic HfO2, at 6.25%, more than those with a low one (Al, Ga, In, Mg, Co and Ni): 42 of 42 pairs go the right way. This met our marks. The order within either group wasn't tested.", "Which way HfO2's phases move with more Y, Sr, Ba, Mg or Ce, against experiment: 5 of 6 go the right way. This met our marks. The wrong one is Mg's.", "Other dopants weren't checked, nor the effects of vacancies or strain.", "VASP's r²SCAN+rVV10 differs by 6% on 23 energies (of 36 meV per formula unit on average).", "In undoped crystals, on 33 energies (of 47 meV per formula unit on average), the differences from the RPA are 6% for r²SCAN+rVV10, 33% for r²SCAN, 13% for PBEsol, 35% for LDA and 50% for HSE06.", "A doped cell's stress-free phases are searched twice, the second time harder. So a lower form may remain.", "Another quasi-random arrangement of the dopants changed 84 energies between phases by 24% on average, and 28 meV per formula unit at most."], "doubts": ["Some of these results are doubtful; see the notes after them."], "energy_over_the_polar_phase_meV_per_formula_unit": {"monoclinic (P2₁/c)": {"r²SCAN+rVV10": -46.2, "r²SCAN": -58.1, "PBEsol": -59.6, "LDA": -50.9, "HSE06": -66.1, "methods_agree_on_the_sign": "yes"}, "antipolar orthorhombic (Pbca)": {"r²SCAN+rVV10": -21.4, "r²SCAN": -17.5, "PBEsol": -18.5, "LDA": -21.6, "HSE06": -14.0, "methods_agree_on_the_sign": "yes"}, "tetragonal (P4₂/nmc)": {"r²SCAN+rVV10": 30.7, "r²SCAN": 27.9, "PBEsol": 27.4, "LDA": 24.0, "HSE06": 25.7, "methods_agree_on_the_sign": "yes"}, "non-polar orthorhombic (Pbcn)": {"r²SCAN+rVV10": 46.5, "r²SCAN": 5.2, "PBEsol": 46.3, "HSE06": -21.7, "methods_agree_on_the_sign": "no among these, but there is no value in LDA"}}, "lowest_of_these": {"r²SCAN+rVV10": "monoclinic", "r²SCAN": "monoclinic", "PBEsol": "monoclinic", "LDA": "monoclinic", "HSE06": "monoclinic"}, "r²SCAN+rVV10_over_the_polar_phase_in_two_other_quasi_random_arrangements_searched_once_meV_per_formula_unit": [{"monoclinic": -51.3, "antipolar": -29.9, "tetragonal": 20.1, "Pbcn": 41.2}, {"monoclinic": -34.9, "antipolar": -14.7, "tetragonal": 26.6, "Pbcn": 53.2}], "changes": {"from": "Hf0.5Zr0.5O2, stress-free", "the monoclinic (P2₁/c) phase's energy over the polar phase's, in meV per formula unit": {"r²SCAN+rVV10": -7.3, "r²SCAN": -2.4, "PBEsol": -3.2, "LDA": -6.7, "HSE06": -0.5, "methods_agree_on_the_sign": "too close to tell"}, "the antipolar orthorhombic (Pbca) phase's energy over the polar phase's, in meV per formula unit": {"r²SCAN+rVV10": -4.6, "r²SCAN": -4.5, "PBEsol": -4.5, "LDA": -5.7, "HSE06": -3.5, "methods_agree_on_the_sign": "yes"}, "the tetragonal (P4₂/nmc) phase's energy over the polar phase's, in meV per formula unit": {"r²SCAN+rVV10": -23.2, "r²SCAN": -28.5, "PBEsol": -23.1, "LDA": -15.2, "HSE06": -28.5, "methods_agree_on_the_sign": "yes"}, "the non-polar orthorhombic (Pbcn) phase's energy over the polar phase's, in meV per formula unit": {"r²SCAN+rVV10": -41.8, "r²SCAN": -41.3, "PBEsol": -39.2, "HSE06": -41.2, "methods_agree_on_the_sign": "yes among these, but there is no value in LDA"}, "the polar phase's gap, in eV": {"r²SCAN+rVV10": -0.15, "r²SCAN": -0.15, "PBEsol": -0.13, "LDA": -0.16, "HSE06": -0.19, "methods_agree_on_the_sign": "yes"}, "the polar phase's last filled and first empty levels, in eV": {"HSE06": [-0.01, -0.19]}}, "phases": {"polar orthorhombic (Pca2₁)": {"search": "PET-MAD relaxed 171 starts, of which 170 kept this phase, and r²SCAN+rVV10 refined 18.", "r²SCAN+rVV10": {"a_b_c_A": [5.297, 5.092, 5.103], "volume_per_cation_site_A3": 34.41, "by_element": {"Y": {"coordination": 6.8, "bond_A": 2.286, "bader_charge_e": 2.25}, "Hf": {"coordination": 6.6, "bond_A": 2.139, "bader_charge_e": 2.72}, "Zr": {"coordination": 6.6, "bond_A": 2.147, "bader_charge_e": 2.68}, "O": {"coordination": 3.4, "bond_A": 2.146, "bader_charge_e": -1.36}, "Cl": {"coordination": 3.1, "bond_A": 2.499, "bader_charge_e": -0.69}}, "mean_anion_shifts_from_fluorite_A": {"tetragonal_along_a": 0.36, "polar_along_c": 0.301, "antipolar_along_c": 0.306}, "rms_shift_from_the_pure_phase_A": 0.14}, "r²SCAN": {"a_b_c_A": [5.314, 5.105, 5.12]}, "PBEsol": {"a_b_c_A": [5.288, 5.086, 5.095]}, "LDA": {"a_b_c_A": [5.242, 5.047, 5.05]}, "gap_eV": {"r²SCAN+rVV10": 4.43, "r²SCAN": 4.43, "PBEsol": 3.9, "LDA": 3.89, "HSE06": 5.53}, "lowest_sites_found": [{"what": "Cl", "bonded_sites": ["Hf", "Hf", "Zr"], "nearest_dopant_A": 4.5}, {"what": "Cl", "bonded_sites": ["Hf", "Zr", "Zr"], "nearest_dopant_A": 3.6}]}, "monoclinic (P2₁/c)": {"search": "PET-MAD relaxed 171 starts, of which 171 kept this phase, and r²SCAN+rVV10 refined 18.", "r²SCAN+rVV10": {"a_b_c_A": [5.259, 5.137, 5.277], "angles_deg": [90.0, 90.0, 98.9], "volume_per_cation_site_A3": 35.22, "by_element": {"Y": {"coordination": 6.5, "bond_A": 2.277, "bader_charge_e": 2.24}, "Hf": {"coordination": 6.6, "bond_A": 2.133, "bader_charge_e": 2.71}, "Zr": {"coordination": 6.6, "bond_A": 2.146, "bader_charge_e": 2.67}, "O": {"coordination": 3.4, "bond_A": 2.144, "bader_charge_e": -1.35}, "Cl": {"coordination": 3.5, "bond_A": 2.593, "bader_charge_e": -0.71}}}, "r²SCAN": {"a_b_c_A": [5.294, 5.163, 5.279], "angles_deg": [90.0, 90.0, 99.1]}, "PBEsol": {"a_b_c_A": [5.267, 5.14, 5.264], "angles_deg": [90.0, 90.0, 99.3]}, "LDA": {"a_b_c_A": [5.212, 5.092, 5.228], "angles_deg": [90.0, 90.0, 99.1]}, "gap_eV": {"r²SCAN+rVV10": 4.23, "r²SCAN": 4.21, "PBEsol": 3.67, "LDA": 3.69, "HSE06": 5.32}, "last_filled_and_first_empty_levels'_shifts_from_the_polar_phase_eV": {"HSE06": [0.02, -0.19]}, "lowest_sites_found": [{"what": "Cl", "bonded_sites": ["Y", "Zr", "Zr"], "nearest_dopant_A": 2.1}, {"what": "Cl", "bonded_sites": ["Hf", "Hf", "Zr"], "nearest_dopant_A": 3.6}]}, "antipolar orthorhombic (Pbca)": {"search": "PET-MAD relaxed 171 starts, of which 171 kept this phase, and r²SCAN+rVV10 refined 18.", "r²SCAN+rVV10": {"a_b_c_A": [5.289, 5.055, 5.111], "volume_per_cation_site_A3": 34.17, "by_element": {"Y": {"coordination": 6.9, "bond_A": 2.297, "bader_charge_e": 2.26}, "Hf": {"coordination": 6.7, "bond_A": 2.137, "bader_charge_e": 2.72}, "Zr": {"coordination": 6.7, "bond_A": 2.153, "bader_charge_e": 2.68}, "O": {"coordination": 3.4, "bond_A": 2.148, "bader_charge_e": -1.36}, "Cl": {"coordination": 3.2, "bond_A": 2.526, "bader_charge_e": -0.7}}}, "r²SCAN": {"a_b_c_A": [5.299, 5.071, 5.127]}, "PBEsol": {"a_b_c_A": [5.281, 5.048, 5.103]}, "LDA": {"a_b_c_A": [5.241, 5.007, 5.059]}, "gap_eV": {"r²SCAN+rVV10": 4.21, "r²SCAN": 4.22, "PBEsol": 3.69, "LDA": 3.68, "HSE06": 5.31}, "last_filled_and_first_empty_levels'_shifts_from_the_polar_phase_eV": {"HSE06": [-0.06, -0.28]}, "lowest_sites_found": [{"what": "Cl", "bonded_sites": ["Hf", "Hf", "Zr"], "nearest_dopant_A": 3.4}, {"what": "Cl", "bonded_sites": ["Hf", "Hf", "Zr"], "nearest_dopant_A": 3.5}]}, "tetragonal (P4₂/nmc)": {"search": "PET-MAD relaxed 203 starts, of which 177 kept this phase, and r²SCAN+rVV10 refined 18.", "r²SCAN+rVV10": {"a_b_c_A": [5.266, 5.129, 5.126], "volume_per_cation_site_A3": 34.61, "by_element": {"Y": {"coordination": 7.2, "bond_A": 2.311, "bader_charge_e": 2.25}, "Hf": {"coordination": 6.3, "bond_A": 2.13, "bader_charge_e": 2.72}, "Zr": {"coordination": 6.2, "bond_A": 2.136, "bader_charge_e": 2.68}, "O": {"coordination": 3.2, "bond_A": 2.14, "bader_charge_e": -1.36}, "Cl": {"coordination": 3.7, "bond_A": 2.616, "bader_charge_e": -0.7}}, "rms_shift_from_the_pure_phase_A": 0.31, "share_of_Hf_and_Zr_with_eight_bonds_of_those_that_vacancies_allow": 0.53}, "r²SCAN": {"a_b_c_A": [5.294, 5.14, 5.138]}, "PBEsol": {"a_b_c_A": [5.251, 5.121, 5.118]}, "LDA": {"a_b_c_A": [5.184, 5.082, 5.078]}, "gap_eV": {"r²SCAN+rVV10": 4.29, "r²SCAN": 4.3, "PBEsol": 3.73, "LDA": 3.69, "HSE06": 5.4}, "last_filled_and_first_empty_levels'_shifts_from_the_polar_phase_eV": {"HSE06": [0.31, 0.18]}, "lowest_sites_found": [{"what": "Cl", "bonded_sites": ["Hf", "Hf", "Hf", "Y"], "nearest_dopant_A": 2.1}, {"what": "Cl", "bonded_sites": ["Hf", "Zr", "Zr", "Zr"], "nearest_dopant_A": 5.5}]}, "non-polar orthorhombic (Pbcn)": {"search": "PET-MAD relaxed 171 starts, of which 171 kept this phase, and r²SCAN+rVV10 refined 18.", "r²SCAN+rVV10": {"a_b_c_A": [5.734, 5.005, 5.249], "volume_per_cation_site_A3": 37.66, "by_element": {"Y": {"coordination": 5.3, "bond_A": 2.232, "bader_charge_e": 2.24}, "Hf": {"coordination": 5.7, "bond_A": 2.082, "bader_charge_e": 2.73}, "Zr": {"coordination": 5.6, "bond_A": 2.096, "bader_charge_e": 2.69}, "Cl": {"coordination": 3.3, "bond_A": 2.607, "bader_charge_e": -0.72}, "O": {"coordination": 2.9, "bond_A": 2.094, "bader_charge_e": -1.36}}}, "r²SCAN": {"a_b_c_A": [5.769, 5.006, 5.27]}, "PBEsol": {"a_b_c_A": [5.728, 5.001, 5.24]}, "gap_eV": {"r²SCAN+rVV10": 4.87, "r²SCAN": 4.86, "PBEsol": 4.33, "HSE06": 5.97}, "last_filled_and_first_empty_levels'_shifts_from_the_polar_phase_eV": {"HSE06": [-0.23, 0.21]}, "lowest_sites_found": [{"what": "Cl", "bonded_sites": ["Y", "Zr", "Zr"], "nearest_dopant_A": 2.2}, {"what": "Cl", "bonded_sites": ["Hf", "Y", "Zr"], "nearest_dopant_A": 2.1}]}}, "r²SCAN+rVV10_structure_of_the_polar_phase": {"cell_A": [[10.595, 0.0, 0.0], [0.0, 10.185, 0.0], [0.0, 0.0, 10.206]], "fractional_positions": {"Y": "0.0087 0.0072 0.0011; 0.2386 0.5081 0.2454", "Hf": "0.9954 0.0234 0.5060; 0.9831 0.2426 0.7556; 0.0189 0.5112 0.5006; 0.9895 0.7472 0.2515; 0.2661 0.2457 0.5057; 0.2841 0.7089 0.5069; 0.4835 0.2428 0.2488; 0.4845 0.2358 0.7489; 0.5173 0.5060 0.0013; 0.5246 0.5008 0.5010; 0.5070 0.7287 0.2561; 0.7306 0.0080 0.7533; 0.7609 0.2391 0.9995; 0.7613 0.2441 0.5044; 0.7689 0.7401 0.9999", "Zr": "0.9733 0.2527 0.2478; 0.0111 0.5097 0.0013; 0.9834 0.7435 0.7504; 0.2200 0.0567 0.2426; 0.2304 0.0045 0.7466; 0.2689 0.2424 0.9898; 0.2314 0.5000 0.7507; 0.2613 0.7309 0.9806; 0.5134 0.0042 0.9979; 0.5159 0.0053 0.4994; 0.4880 0.7400 0.7517; 0.7318 0.0102 0.2487; 0.7423 0.5105 0.2515; 0.7345 0.5058 0.7522; 0.7715 0.7438 0.5029", "O": "0.1213 0.1678 0.1178; 0.1088 0.1572 0.3763; 0.1255 0.1483 0.6217; 0.1229 0.1482 0.8673; 0.0536 0.4181 0.1835; 0.1844 0.4139 0.4484; 0.0614 0.4101 0.6859; 0.1836 0.4137 0.9370; 0.1263 0.6571 0.1159; 0.1236 0.6536 0.3793; 0.1392 0.6386 0.6251; 0.1147 0.6380 0.8687; 0.0692 0.9254 0.2039; 0.0563 0.9165 0.6865; 0.1874 0.9030 0.9234; 0.3783 0.1000 0.1189; 0.3639 0.1150 0.3714; 0.3830 0.1036 0.6223; 0.3686 0.1016 0.8699; 0.3179 0.3240 0.1773; 0.4341 0.3391 0.4335; 0.3145 0.3308 0.6869; 0.4350 0.3398 0.9267; 0.3952 0.6163 0.1190; 0.3878 0.5982 0.3766; 0.3886 0.5916 0.6270; 0.3681 0.5976 0.8710; 0.4442 0.8289 0.4414; 0.3172 0.8258 0.6886; 0.4344 0.8353 0.9317; 0.6257 0.1448 0.1247; 0.6134 0.1434 0.3760; 0.6325 0.1416 0.6262; 0.6132 0.1417 0.8754; 0.5635 0.4134 0.1835; 0.6846 0.4077 0.4288; 0.5676 0.4025 0.6780; 0.6810 0.4070 0.9304; 0.6415 0.6412 0.1288; 0.6297 0.6412 0.3802; 0.6363 0.6406 0.6275; 0.6161 0.6423 0.8803; 0.5676 0.9042 0.1819; 0.6858 0.9092 0.4301; 0.5656 0.9103 0.6834; 0.6839 0.9086 0.9310; 0.8702 0.1138 0.1310; 0.8596 0.1121 0.3807; 0.8764 0.1098 0.6305; 0.8576 0.1118 0.8725; 0.8089 0.3445 0.1748; 0.9277 0.3470 0.4311; 0.8156 0.3409 0.6798; 0.9318 0.3377 0.9331; 0.8840 0.6114 0.1264; 0.8755 0.6118 0.3751; 0.8874 0.6080 0.6251; 0.8631 0.6000 0.8762; 0.8227 0.8451 0.1772; 0.9371 0.8477 0.4339; 0.8140 0.8428 0.6801; 0.9291 0.8268 0.9259", "Cl": "0.2040 0.9275 0.4631; 0.3048 0.8365 0.2049"}}, "notes_on_the_results": {"doubts": ["The cell that is listed as tetragonal is so only on average. It has distorted with the cell's own period, and only 53% of the Hf and Zr that could have eight bonds keep them. An undistorted tetragonal phase would lie higher.", "In LDA, the Pbcn phase relaxed to a structure nearer to the polar phase. It ended 0.14 Å rms from the pure polar phase, with 0 atoms over 0.7 Å from its sites, and 5% of the way to another variant of it."]}, "run_times": ["one phase's search with PET-MAD, and its r²SCAN+rVV10 relaxations in our DFT code, 20 runs (96 atoms): 800 to 5,474 s each on 8 vCPUs (AMD EPYC, AMD EPYC 9755, Intel Xeon).", "tighter r²SCAN+rVV10 relaxations of the phases in our DFT code, 15 runs (96 atoms): 56 to 130 s each on 8 vCPUs (AMD EPYC 9755).", "r²SCAN+rVV10 single points in our DFT code, with a search for lower electronic states and Bader charges (96 atoms): 3,883 s on 8 vCPUs (Intel Xeon).", "the phases, bands and saddle relaxed again in r²SCAN, in our DFT code, with steps from PET-MAD (96 atoms): 2,183 s on 8 vCPUs (AMD EPYC).", "tighter r²SCAN relaxations of the phases in our DFT code (96 atoms): 337 s on 8 vCPUs (AMD EPYC 9755).", "r²SCAN single points in our DFT code, with a search for lower electronic states (96 atoms): 1,074 s on 8 vCPUs (AMD EPYC 9755).", "the phases, bands and saddle relaxed again in PBEsol, in our DFT code, with steps from PET-MAD (96 atoms): 1,677 s on 8 vCPUs (AMD EPYC).", "tighter PBEsol relaxations of the phases in our DFT code (96 atoms): 279 s on 8 vCPUs (AMD EPYC 9755).", "PBEsol single points in our DFT code, with a search for lower electronic states (96 atoms): 307 s on 8 vCPUs (AMD EPYC 9755).", "the phases, bands and saddle relaxed again in LDA, in our DFT code, with steps from PET-MAD (96 atoms): 2,358 s on 8 vCPUs (AMD EPYC).", "tighter LDA relaxations of the phases in our DFT code (96 atoms): 256 s on 8 vCPUs (AMD EPYC 9755).", "LDA single points in our DFT code, with a search for lower electronic states (96 atoms): 280 s on 8 vCPUs (AMD EPYC 9755).", "HSE06 single points in our DFT code, with a search for lower electronic states, 4 runs (96 atoms): 16 to 112 s each on one H100.", "r²SCAN+rVV10 single points in our DFT code, with a search for lower electronic states, 2 runs (96 atoms): 303 to 331 s each on 8 vCPUs (AMD EPYC 9755)."]}